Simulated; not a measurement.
{"formula": "Sr2AuGa3", "space_group": "Pmm2", "property": "magnetic moments under pressure", "method": {"name": "r²SCAN, from cells of slightly less and more volume with the shape and atoms relaxed, at 0 K", "program": "dft", "known_error": "In our tests of r²SCAN on three strongly magnetic metals, the net moment's fall with pressure was within 12% of the measured one in two of them, but three times too small in YFe₂, and in 29 crystals whose d ln m/d ln V was 1 or more, another meta-GGA found no magnetic order in half, and typically differed by a factor of two in the rest."}, "notes": ["The values leave out spin–orbit coupling."], "caution": "The crystal's structure or ground state is in some doubt; see the notes after the results.", "structure": {"cell": {"a": 4.528, "b": 4.369, "c": 7.765}, "sites": [["Sr", "1a", 0, 0, 0], ["Sr", "1b", 0, 0.5, 0.4965], ["Au", "1c", 0.5, 0, 0.3359], ["Ga", "1c", 0.5, 0, 0.6709], ["Ga", "1d", 0.5, 0.5, 0.1585], ["Ga", "1d", 0.5, 0.5, 0.8306]], "relaxed_in": "r²SCAN", "starting_structure": "a calculated one from the Alexandria database"}, "values": {"log_moment_slope_with_log_volume": -1.51, "hydrostatic_bulk_modulus_GPa": 46.2}, "ground_state": {"method": "r²SCAN", "program": "dft", "energy_above_hull_meV_per_atom": 18, "magnetic_order": "antiferromagnetic"}, "notes_on_the_results": {"notes": ["With 2% less and more volume (steps of 0.02 in ln V), and the shape and atoms relaxed, in the same magnetic order, the pressure changes by +0.96 and −0.89 GPa, which is a bulk modulus of 46.2 GPa. Each 1% of volume changes a by 0.66%, b by 0.18% and c by 0.16%.", "The integral of the spin density's size, which is 0.14 μB per atom, changes by +2.90% when squeezed and by −3.14% when stretched, so d ln m/d ln V is −1.51.", "The remaining notes are on the crystal's structure and ground state.", "Only some starts reach its moments, and DFT often gives such a metal moments that the real one lacks, so this one's may not be real."]}, "run_times": {"this_property": ["r²SCAN relaxation in a fixed cell, 8 runs (12 atoms, 288 k-points, spin-polarised): from 34 s (2 steps) to 78 s (3 steps) on 16 vCPUs (Intel Xeon), summing to 6.5 min."]}}